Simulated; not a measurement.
{"formula": "C16H14Cl2N2", "space_group": "P-1", "property": "relaxed structure and formation energy", "method": {"name": "r²SCAN+rVV10", "program": "dft", "known_error": "On molecular and organic crystals with hydrogen in our tests, none with a Hubbard U, it put 14 formation energies 0.1 eV per atom below their measured enthalpies, and made volumes 5% too small, on average. Its competing phases and elements may have used any of our builds. Put on one zero, their energies agreed within 0.13 meV per atom in nine of ten, but about one magnetic run in fifty ended in another state."}, "notes": ["The hull is built from a list of measured and predicted phases of these elements, in the same method. Most of those were relaxed by a learned potential and then loosely by DFT, which in a few left the potential's cell as it was.", "The formation energy leaves out zero-point energy, which matters with so much hydrogen.", "The cohesive energy is relative to free atoms, and not to free molecules.", "An organic compound can lie far above the hull and still keep, since its bonds change only over high barriers.", "The groups are judged by their atoms' distances, and leave out bonds to metals.", "A label such as C1 counts that element's sites, in the structure's order.", "The formation energy is relative to graphite, H₂ molecules, N₂ molecules and Cl₂ molecules.", "Our list of phases has no other structure of this formula, so none was compared.", "In a crystal of molecules, the gap in r²SCAN+rVV10 was typically 35 to 45% narrower than by G₀W₀ in our tests."], "values": {"formation_energy_eV_per_atom": -0.023, "energy_above_hull_meV_per_atom": 283, "cohesive_energy_eV_per_atom": 4.97, "band_gap_eV": 3.15, "gap_is_direct": false, "least_direct_gap_eV": 3.18, "density_g_per_cm3": 1.52, "volume_Å3_per_atom": 9.79, "magnetic_order": "none", "covalent_groups_of_non_metals_per_formula_unit": {"C16H14Cl2N2": 1}, "dimensions_of_bonding": 0, "is_polar": false, "nearest_neighbours_Å": {"C–H": 1.08, "C–C": 1.38, "C–N": 1.42, "C–Cl": 1.74}, "neighbours": {"C1, C2, C3 and C16": "2 H at 1.09 to 1.10 Å (106 to 107° apart), 1 N at 1.46 Å and 1 C at 1.52 Å (N–C–C 112 to 117°)", "C4 and C13": "3 C at 1.39 to 1.52 Å", "C5, C7, C10, C12, C14 and C15": "1 H at 1.08 to 1.09 Å and 2 C at 1.38 to 1.40 Å (C–C–C 118 to 122°)", "C6 and C8": "2 C at 1.39 to 1.41 Å and 1 N at 1.42 Å", "C9 and C11": "2 C at 1.38 to 1.39 Å (121° apart) and 1 Cl at 1.74 to 1.75 Å", "H1, H2, H3, H4, H5, H6, H7, H8, H9, H10, H11, H12, H13 and H14": "1 C at 1.08 to 1.10 Å", "N1 and N2": "3 C at 1.42 to 1.46 Å", "Cl1 and Cl2": "1 C at 1.74 to 1.75 Å"}, "lowest_mixture_of_other_formulas": [{"formula": "C", "share_of_atoms": 0.426}, {"formula": "NH4Cl", "space_group": "P-43m", "share_of_atoms": 0.353, "formation_energy_eV_per_atom": -0.706, "structure_is_from": "the Materials Project"}, {"formula": "CH4", "space_group": "I-43m", "share_of_atoms": 0.221, "formation_energy_eV_per_atom": -0.258, "structure_is_from": "the Materials Project"}], "energy_above_that_mixture_meV_per_atom": 283}, "structure": {"cell": {"a": 6.846, "b": 9.954, "c": 10.116, "alpha": 86.89, "beta": 85.58, "gamma": 75.7}, "sites": [["C", "2i", 0.0215, 0.3005, 0.2922], ["C", "2i", 0.0258, 0.5304, 0.1932], ["C", "2i", 0.1041, 0.566, 0.3206], ["C", "2i", 0.1719, 0.2685, 0.3991], ["C", "2i", 0.1742, 0.1514, 0.4818], ["C", "2i", 0.2644, 0.322, 0.1109], ["C", "2i", 0.2718, 0.2182, 0.0222], ["C", "2i", 0.3048, 0.3515, 0.4195], ["C", "2i", 0.3074, 0.1165, 0.5815], ["C", "2i", 0.378, 0.7013, 0.9388], ["C", "2i", 0.3771, 0.8021, 0.0286], ["C", "2i", 0.4492, 0.1559, 0.9515], ["C", "2i", 0.4423, 0.3619, 0.1323], ["C", "2i", 0.4426, 0.3114, 0.5177], ["C", "2i", 0.4459, 0.1942, 0.599], ["C", "2i", 0.45, 0.4677, 0.2332], ["H", "2i", -0.001, 0.7983, 0.7395], ["H", "2i", 0.0009, 0.5534, 0.4053], ["H", "2i", 0.0709, 0.0874, 0.4668], ["H", "2i", 0.0918, 0.5767, 0.106], ["H", "2i", 0.1261, 0.6433, 0.6645], ["H", "2i", 0.1381, 0.427, 0.8066], ["H", "2i", 0.1108, 0.6749, 0.3164], ["H", "2i", 0.1339, 0.1879, 0.0071], ["H", "2i", 0.2389, 0.6725, 0.9218], ["H", "2i", 0.3981, 0.5586, 0.7308], ["H", "2i", 0.4299, 0.5713, 0.1855], ["H", "2i", 0.4522, 0.0761, 0.8825], ["H", "2i", 0.4466, 0.8358, 0.3252], ["H", "2i", 0.4549, 0.6238, 0.467], ["N", "2i", 0.0727, 0.3811, 0.1759], ["N", "2i", 0.3028, 0.4781, 0.3463], ["Cl", "2i", 0.1546, 0.8798, 0.1198], ["Cl", "2i", 0.302, 0.9721, 0.686]], "relaxed_in": "r²SCAN+rVV10", "before_relaxation": {"source": "a measured one from the Crystallography Open Database", "space_group": "P-1", "cell": {"a": 6.88, "b": 10.195, "c": 10.247, "alpha": 85.32, "beta": 84.96, "gamma": 76.47}, "sites": [["C", "2i", 0.0182, 0.3022, 0.3007], ["C", "2i", 0.0282, 0.5266, 0.1953], ["C", "2i", 0.1097, 0.5616, 0.3187], ["C", "2i", 0.171, 0.2698, 0.4043], ["C", "2i", 0.1741, 0.1541, 0.4876], ["C", "2i", 0.2588, 0.3223, 0.1165], ["C", "2i", 0.2617, 0.2227, 0.0304], ["C", "2i", 0.305, 0.351, 0.4209], ["C", "2i", 0.3084, 0.119, 0.5839], ["C", "2i", 0.3856, 0.702, 0.9353], ["C", "2i", 0.3889, 0.799, 0.022], ["C", "2i", 0.4358, 0.1617, 0.9606], ["C", "2i", 0.4381, 0.36, 0.1352], ["C", "2i", 0.4426, 0.3116, 0.517], ["C", "2i", 0.4469, 0.1955, 0.5986], ["C", "2i", 0.4512, 0.4632, 0.2315], ["H", "2i", 0.0042, 0.7841, 0.7254], ["H", "2i", 0.0137, 0.5523, 0.3948], ["H", "2i", 0.083, 0.0991, 0.478], ["H", "2i", 0.0897, 0.5697, 0.1174], ["H", "2i", 0.1103, 0.6474, 0.6582], ["H", "2i", 0.1183, 0.4358, 0.8017], ["H", "2i", 0.1203, 0.6572, 0.3086], ["H", "2i", 0.141, 0.1961, 0.0194], ["H", "2i", 0.2634, 0.6777, 0.9238], ["H", "2i", 0.4124, 0.5605, 0.7367], ["H", "2i", 0.4346, 0.5528, 0.1831], ["H", "2i", 0.4355, 0.0943, 0.9019], ["H", "2i", 0.4577, 0.831, 0.337], ["H", "2i", 0.4646, 0.6346, 0.4732], ["N", "2i", 0.0686, 0.3806, 0.1814], ["N", "2i", 0.3065, 0.4756, 0.3455], ["Cl", "2i", 0.1685, 0.8752, 0.1108], ["Cl", "2i", 0.3059, 0.9751, 0.6886]]}}, "measured": ["Measured at 150 K: a = 6.880 Å, b = 10.195 Å, c = 10.247 Å, α = 85.32°, β = 84.96° and γ = 76.47° (Faroughi et al., Acta Crystallographica E, 2008; COD 2217123). The relaxed volume is 4.2% smaller. In the measured cell, the relaxed fractional coordinates put every atom but H within 0.14 Å of its measured place, and every H within 0.29 Å. A measured place of H is often rough, above all where it was found with X-rays, which hardly see H and put it too near the atom that it is bonded to."], "notes_on_the_results": {"notes": ["DFT reaches this structure both by itself and after a learned potential has taken the relaxation's first steps. No distortion of lower symmetry was looked for, except any that an order of spins or orbitals brings, so the crystal may be unstable against one.", "The strongest bonds, judged by their lengths, form separate C₁₆H₁₄N₂Cl₂ groups, and the shortest contact between those is H–H at 2.00 Å. Between atoms other than H it is C–C at 3.13 Å.", "No moments survive from a start with parallel spins.", "The band gap is indirect, from the zone-boundary point k = (0, 0.5, 0.5) to a point near k = (0.26, −0.12, 0.08). The least direct gap lies at a point near k = (0.25, −0.1, 0.05). Here k is in the reciprocal axes of the conventional cell."]}, "run_times": {"relaxation_and_ground_state": ["The learned potential PET-MAD, first guess at the structure, which DFT may not use (68 atoms): 75 s on 4 vCPUs (AMD EPYC).", "r²SCAN+rVV10 single point, 2 runs (68 atoms, 18 k-points, spin-polarised): 10 to 46 s each on 16 vCPUs.", "r²SCAN+rVV10 relaxation, 4 runs (68 atoms): from 7 s (18 k-points, 2 steps) to 44 s (18 k-points, 14 steps) on 16 vCPUs, summing to 90 s.", "r²SCAN+rVV10 single point with band energies, 3 runs (68 atoms, 18 k-points): from 10 s (bands at 30 k-points) to 63 s (bands at 81 k-points) on 16 vCPUs, summing to 87 s.", "Together these used 67 vCPU-minutes."]}}